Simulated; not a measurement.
{"formula": "RbPd2Se3", "space_group": "P-3m1", "property": "spin–orbit splittings at the band edges", "method": {"name": "r²SCAN with spin–orbit coupling", "program": "dft", "known_error": "In our tests on 11 semiconductors with no atom heavier than tellurium, r²SCAN's split-off energies were typically 5% under the measured ones (in Carrier and Wei, arXiv:cond-mat/0403409), while its gaps are usually too narrow, and its spin splittings have had only one test against measurement (Sakano et al., arXiv:1205.3005)."}, "notes": ["The bands, and so the gap, were made self-consistent with spin–orbit coupling, with no atom moved.", "The crystal has an inversion, which with time reversal keeps every level twofold, so no band's spins are split.", "Coordinates of k are in the reciprocal axes of the conventional cell."], "caution": "The crystal's structure or ground state is in some doubt; see the notes after the results.", "structure": {"cell": {"a": 7.307, "c": 6.813}, "sites": [["Rb", "2d", "1/3", "2/3", 0.3938], ["Pd", "1a", 0, 0, 0], ["Pd", "3e", 0.5, 0, 0], ["Se", "6i", 0.1695, 0.8305, 0.8101]], "relaxed_in": "r²SCAN+rVV10", "starting_structure": "a calculated one, made by putting other elements into a structure from the Materials Project or the Crystallography Open Database and relaxing it with the learned potential PET-OMat"}, "values": {"r²SCAN_gap_without_the_coupling_eV": 0.9, "r²SCAN_gap_with_the_coupling_eV": 0.85, "valence_top_at": "near k = (0.49, 0.01, 0.23)", "conduction_bottom_at": "near k = (0.49, 0.01, 0.31)", "valence_spin_splitting_meV": 0, "valence_spin_splitting_coefficient_α_eV_Å": 0, "conduction_spin_splitting_meV": 0, "conduction_spin_splitting_coefficient_α_eV_Å": 0}, "ground_state": {"method": "r²SCAN+rVV10", "program": "dft", "energy_above_hull_meV_per_atom": 8, "magnetic_order": "none"}, "notes_on_the_results": {"notes": ["Without the coupling, neither edge is a threefold level that lies clear of the other bands, so no split-off energy is given.", "The remaining notes are on the crystal's structure and ground state.", "Another structure of this formula, one built by analogy with a form of RbPt₂Se₃, in space group R-3m, lies 7 meV per atom below the crystal.", "At its size, the gap in r²SCAN+rVV10 is typically 20 to 40% too narrow, by our tests, and can be under half the real one."]}, "run_times": {"this_property": ["r²SCAN single point, 2 runs (12 atoms): 14 s (48 k-points) and 21 s (150 k-points) on 4 vCPUs (Intel Xeon).", "r²SCAN single point with band energies, 3 runs (12 atoms, 48 k-points): from 22 s (bands at 18 k-points) to 31 s (bands at 40 k-points) on 4 vCPUs (Intel Xeon), summing to 83 s.", "r²SCAN+SOC single point with band energies (12 atoms, 48 k-points, with a search for the band edges over many further k-points): 18 s on 16 vCPUs (Intel Xeon).", "Together these used 13 vCPU-minutes."]}}